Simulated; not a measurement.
{"formula": "Y2FeRh2Ir2B4", "space_group": "Fmmm", "property": "Mössbauer parameters", "of": {"nucleus": "57Fe"}, "method": {"name": "r²SCAN", "program": "dft", "known_error": "In our tests its isomer shifts missed 37 measured ones by 0.07 mm/s on average, and its splittings were typically a quarter off, but far more in FeSi, FeP and FeSe and where d orbitals are nearly degenerate."}, "notes": ["The parameters are for atoms at rest. Velocities are for the γ ray of 14.41 keV. The splitting has the sign of eQVzz, for the excited level's tabulated quadrupole moment Q of +160 mb (Stone, IAEA, INDC(NDS)-0833, 2021).", "The isomer shift is against α-iron, at room temperature, from the density at the nucleus by a straight line that is fitted to the measured shifts of 37 sites.", "Spin–orbit coupling is left out, which can move the gradients at and beside Ir. In our tests it moved some heavy elements' by next to nothing, and Bi's in Bi₂Se₃ by over half.", "The remaining notes are on the crystal's structure and ground state.", "r²SCAN puts the magnetic metals Cr, Fe and Co too low in energy beside many of their compounds, so one that has been made can seem unstable, most of all where that element is among its competing phases."], "structure": {"cell": {"a": 5.402, "b": 9.416, "c": 11.299}, "sites": [["Y", "8i", 0, 0, 0.362], ["Fe", "4a", 0, 0, 0], ["Rh", "8e", 0.25, 0.25, 0], ["Ir", "8f", 0.25, 0.25, 0.25], ["B", "16m", 0, 0.1467, 0.1305]], "relaxed_in": "r²SCAN", "starting_structure": "a calculated one from the Open Quantum Materials Database"}, "values": {"sites": {"Fe": {"isomer_shift_mm_per_s": -0.03, "quadrupole_splitting_mm_per_s": -0.67, "Vzz_1e21_V_per_m2": -3.94, "asymmetry": 0.38, "Vzz_axis": "along c"}}}, "ground_state": {"method": "r²SCAN", "program": "dft", "energy_above_hull_meV_per_atom": 46, "magnetic_order": "none"}, "notes_on_the_results": {"notes": ["By Löwdin's projections, Fe's d orbitals hold 6.93 electrons, and dxy + dx²−y² − (dxz + dyz)/2 − dz² is −0.01, with z along the axis of Vzz. These counts move charge from anions to cations, so they compare only between sites with like neighbours, and to about 0.03 electron. A positive imbalance makes Vzz more positive, but uneven p orbitals, which aren't counted, often outweigh it."]}, "run_times": {"this_property": ["r²SCAN single point with electric field gradients, 2 runs (11 atoms): 10 s (9×9×9 k-mesh) and 16 s (1,372 k-points) on 16 vCPUs (AMD EPYC).", "r²SCAN single point (11 atoms, 9×9×9 k-mesh): 12 s on 16 vCPUs (AMD EPYC).", "Together these used 10 vCPU-minutes."]}}